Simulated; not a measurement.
{"formula": "Ti3Pd", "space_group": "Pm-3n", "property": "magnetic ordering temperature, exchange couplings and magnons", "method": {"name": "r²SCAN linear response, with a classical Monte Carlo", "program": "The DFT code and UppASD 6.0.2"}, "notes": ["The spins are turned slightly, with all the electrons free to relax, and the energy is mapped on E = −Σ J e·e over pairs of unit vectors, so a positive J favours parallel spins.", "The model leaves out anisotropy, which can hold a collinear order against a small gain.", "The Curie–Weiss temperature is much rougher than an ordering temperature, and can have the wrong sign where couplings compete.", "A coupling's neighbours are the number of such pairs that an atom of its first site has, on average."], "caution": "Some of these results are doubtful; see the notes after them.", "structure": {"cell": {"a": 5.054}, "sites": [["Ti", "6c", 0.25, 0, 0.5], ["Pd", "2a", 0, 0, 0]], "relaxed_in": "r²SCAN", "starting_structure": "a calculated one from the Materials Project"}, "values": {"curie_temperature_K": null, "mean_field_temperature_K": null, "curie_weiss_temperature_K": 101, "model_keeps_the_order": false, "magnon_bandwidth_meV": null, "mean_spins_with_what_they_induce_μB": {"Ti": 0.57}, "chief_couplings": [{"pair": "Ti–Ti", "distance_Å": 2.53, "neighbours": 2, "spins": "parallel", "J_meV": {"from": 17.8, "to": 24.0}}, {"pair": "Ti–Ti", "distance_Å": 3.09, "neighbours": 8, "spins": "67% opposed", "J_meV": -2.0}, {"pair": "Ti–Ti", "distance_Å": 4.73, "neighbours": 16, "spins": "67% opposed", "J_meV": {"from": 0.26, "to": 0.44}}, {"pair": "Ti–Ti", "distance_Å": 5.05, "neighbours": 6, "spins": "parallel", "J_meV": {"from": -1.6, "to": 0.0}}, {"pair": "Ti–Ti", "distance_Å": 5.65, "neighbours": 4, "spins": "parallel", "J_meV": 0.7}, {"pair": "Ti–Ti", "distance_Å": 5.65, "neighbours": 4, "spins": "parallel", "J_meV": 0.2}, {"pair": "Ti–Ti", "distance_Å": 7.58, "neighbours": 10, "spins": "parallel", "J_meV": {"from": -6.0, "to": 0.1}}]}, "ground_state": {"method": "r²SCAN", "program": "dft", "energy_above_hull_meV_per_atom": 0, "magnetic_order": "ferrimagnetic", "kind_of_order_is_decided_in_this_method": false}, "notes_on_the_results": {"notes": ["In this calculation it is a metal.", "All of one atom's couplings add up to: Ti +40.3 meV. In such a sum each counts as positive where it favours this order. The model fades them out between 12 and 24 Å, and each sum is of the faded ones, though the chief couplings are given whole. Pairs that the crystal's symmetry relates have different couplings in this order, which no Heisenberg model on a rigid lattice would give. The couplings are therefore averaged, and then add up to: Ti +38.7 meV. In the model, parallel spins lie 6.3 meV per spin above this order, with the structure held.", "Cooled in UppASD, the model ends in a spiral or canted state, 0.97 meV per spin below this order. That gain is 4.8% of the cooled state's energy. In that state the Ti–Ti pairs at 2.53 Å that are parallel in this order have a mean cosine of +0.85, and the Ti–Ti pairs at 3.09 Å that are parallel in this order have a mean cosine of −0.48. That is for the averaged couplings. With those that were calculated, a small turn lowers this order's energy.", "In a classical Monte Carlo (UppASD) the cooled state orders at 17 K, against 159 K in mean field. Since that state isn't the collinear order that was calculated, neither of its temperatures is given as a value. Couplings from small turns may not hold so far from the calculated order, so they suggest only that turning some spins would lower it. Moments this small change their size as they turn, which the model leaves out, so the temperatures may be wrong by a factor of two or more. In a ferrimagnet the Curie–Weiss temperature describes only the susceptibility far above the transition, and says little about the transition itself.", "The response is on a k-mesh of 686 points, with a smearing of 0.1 eV.", "A metal's distant couplings converge slowly. In our test on 142 metals of up to 16 atoms, by the force theorem, a k-mesh 1.5 times as fine, with the couplings faded out by 36 Å, changed the mean-field temperature by a median 1%. It changed those stiffnesses and magnon speeds that we would give as values by a median 3%, and one in ten by over 14%, and it reversed the order's stability against small turns in 9 of the metals.", "The remaining notes are on the crystal's structure and ground state.", "The magnetic order is undecided, since the lowest states are too close to rank with confidence. DFT often gives a metal weak moments that the real one lacks, so this one's may not be real."]}, "run_times": {"this_property": ["r²SCAN single point (8 atoms, 108 k-points, spin-polarised, light settings): 11 s on 4 vCPUs (AMD EPYC).", "r²SCAN single point with exchange couplings (8 atoms, 686 k-points, spin-polarised): 8.6 min on 8 vCPUs (Intel Xeon).", "UppASD, classical Heisenberg Monte Carlo temperature scan with the model's ground state (6 spins and 8,154 couplings per cell, supercells of some thousands of spins): 18 min on 4 vCPUs (AMD EPYC).", "Together these used 2.4 vCPU-hours."]}}